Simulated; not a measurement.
{"formula": "Co3S4", "space_group": "Fd-3m", "property": "relaxed structure and formation energy", "method": {"name": "r²SCAN", "program": "dft", "known_error": "On compounds other than oxides and halides in our tests, it missed measured formation enthalpies by 0.06 eV per atom and volumes by 1.6% on average. Its competing phases and elements may have used any of our builds. Put on one zero, their energies agreed within 0.13 meV per atom in nine of ten, but about one magnetic run in fifty ended in another state."}, "notes": ["A learned potential took the relaxation's first steps, and DFT finished it. No distortion of lower symmetry was looked for, except any that an order of spins or orbitals brings, so the crystal may be unstable against one.", "The hull is built from a list of measured and predicted phases of these elements, in the same method. Most of those were relaxed by a learned potential and then loosely by DFT, which in a few left the potential's cell as it was.", "In our tests the cohesive energies of 22 transition metals missed by 0.4 eV per atom on average, and a compound carries its elements' errors in proportion.", "A label such as Co1 counts that element's sites, in the structure's order.", "r²SCAN's large moments can open a gap in a chalcogenide or pnictide of Fe, Co or Ni that is really a metal, as FeSe is, though a real gap may also be over twice as wide.", "r²SCAN can choose the wrong magnetic order, or give one to a crystal that really has none."], "caution": "Some of these results are doubtful; see the notes after them.", "structure": {"origin_choice": 2, "cell": {"a": 9.446}, "sites": [["Co", "8a", 0.125, 0.125, 0.125], ["Co", "16d", 0.5, 0.5, 0.5], ["S", "32e", 0.2618, 0.2618, 0.2618]], "relaxed_in": "r²SCAN", "before_relaxation": {"source": "a measured one from the Crystallography Open Database", "space_group": "Fd-3m", "origin_choice": 2, "cell": {"a": 9.401}, "sites": [["Co", "8a", 0.125, 0.125, 0.125], ["Co", "16d", 0.5, 0.5, 0.5], ["S", "32e", 0.26, 0.26, 0.26]]}}, "values": {"formation_energy_eV_per_atom": -0.541, "energy_above_hull_meV_per_atom": 0, "cohesive_energy_eV_per_atom": 4.25, "band_gap_eV": 0.48, "gap_is_direct": false, "least_direct_gap_eV": 0.62, "density_g_per_cm3": 4.81, "volume_Å3_per_atom": 15.05, "magnetic_order": "antiferromagnetic", "kind_of_order_is_decided_in_this_method": true, "net_moment_μB_per_formula_unit": 0.0, "dimensions_of_bonding": 3, "is_polar": false, "nearest_neighbours_Å": {"Co–S": 2.24}, "neighbours": {"Co1": "4 S at 2.24 Å [CoS₄ tetrahedron]", "Co2": "6 S at 2.26 Å [CoS₆ octahedron, angles 84 to 96°]", "S": "4 Co (1 at 2.24 and 3 at 2.26 Å)"}, "shortest_distances_of_other_pairs_Å": {"Co–Co": 3.34}, "lowest_mixture_of_other_formulas": [{"formula": "Co2S3", "space_group": "R-3c", "share_of_atoms": 0.714, "formation_energy_eV_per_atom": -0.493, "structure_is_from": "the Materials Project"}, {"formula": "CoS", "space_group": "F-43m", "share_of_atoms": 0.286, "formation_energy_eV_per_atom": -0.51, "structure_is_from": "our own calculations"}], "energy_above_that_mixture_meV_per_atom": -43}, "measured": ["Measured at an unlisted temperature: a = 9.401 Å (Lundqvist and Westgren, Zeitschrift für anorganische und allgemeine Chemie, 1938; COD 1011005). Cells that old were often given in kX units, and so may be 0.2% too short. The relaxed volume is 1.4% larger. In the measured cell, the relaxed fractional coordinates put every atom within 0.03 Å of its measured place.", "The measured enthalpy of formation is −0.53 eV per atom, at 298 K, taken here to be of the form with space group Fd-3m (quoted by Stevanović et al., Physical Review B, 2012).", "A measured enthalpy of formation is usually for about 298 K, and from the elements in their standard states. It includes zero-point motion and the heat that the compound and its elements take up from 0 K, which a calculated formation energy leaves out.", "Measured: density 4.8772 g/cm³ (linnaeite, spinel type, 298 K, X-ray diffraction).", "Measured: density 4.86 g/cm³ (linneite, cubic).", "Measured: formation enthalpy -359 kJ/mol (cubic, 298 K).", "Measured: formation enthalpy -0.53152 eV/atom (298 K).", "Measured: formation enthalpy -360 kJ/mol (298 K, thermochemical tables).", "Measured: volume 14.84 Å³/atom (diffraction).", "Measured: volume 14.91 Å³/atom (diffraction)."], "notes_on_the_results": {"notes": ["Through its 4 S, Co1 shares corners with 12 Co (Co–S–Co 121°). Through its 6 S, Co2 shares edges with 6 Co, and corners with 6 Co (Co–S–Co 121°).", "The formation energy is relative to ferromagnetic fcc Co (lower in r²SCAN than its usual form) and orthorhombic S₈.", "Another structure of this formula, one built by analogy with a form of Co₃Se₄, in space group C2/m, lies 65 meV per atom above the crystal.", "Not all of this formula's structures in our list were calculated, and another may lie nearer to the crystal in energy than the one that is 65 meV per atom higher.", "The relaxed crystal is itself among the listed phases, one from the Materials Project, and the Materials Project or the COD lists a sample in its space group.", "The band gap is indirect, from L to a point near k = (1, 0.08, 0.08). The least direct gap lies at W. Here k is in the reciprocal axes of the conventional cell."]}, "run_times": {"relaxation_and_ground_state": ["r²SCAN single point, 13 runs (14 atoms): from 7 s (6×6×6 k-mesh, light settings) to 31 s (6×6×6 k-mesh, spin-polarised, light settings) on 4 vCPUs (AMD EPYC), summing to 3.9 min.", "r²SCAN single point, 7 runs (spin-polarised, light settings): from 10 s (14 atoms, 6×6×6 k-mesh) to 34 s (28 atoms, 108 k-points) on 16 vCPUs, summing to 2.2 min.", "r²SCAN relaxation, 3 runs (14 atoms): from 7 s (6×6×6 k-mesh, 5 steps) to 12 s (6×6×6 k-mesh, spin-polarised, 7 steps) on 16 vCPUs (AMD EPYC), summing to 28 s.", "r²SCAN single point with band energies (14 atoms, 6×6×6 k-mesh, bands at 29 k-points, spin-polarised): 11 s on 16 vCPUs (AMD EPYC).", "r²SCAN single point with band energies, 2 runs (14 atoms, 6×6×6 k-mesh, spin-polarised): 28 s (bands at 9 k-points) and 31 s (bands at 15 k-points) on 4 vCPUs (AMD EPYC).", "Together these used 65 vCPU-minutes."]}}